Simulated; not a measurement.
{"formula": "InAsO4", "space_group": "I4_1/amd", "property": "relaxed structure and formation energy", "method": {"name": "r²SCAN", "program": "dft", "known_error": "On oxides and halides in our tests, it missed measured formation enthalpies by 0.07 eV per atom and volumes by 1% on average. Its competing phases and elements may have used any of our builds. Put on one zero, their energies agreed within 0.13 meV per atom in nine of ten, but about one magnetic run in fifty ended in another state."}, "notes": ["A learned potential took the relaxation's first steps, and DFT finished it. No distortion of lower symmetry was looked for, except any that an order of spins or orbitals brings, so the crystal may be unstable against one.", "The hull is built from a list of measured and predicted phases of these elements, in the same method. Most of those were relaxed by a learned potential and then loosely by DFT, which in a few left the potential's cell as it was.", "The gap in r²SCAN is typically 20 to 30% too narrow, by our tests."], "values": {"formation_energy_eV_per_atom": -1.563, "energy_above_hull_meV_per_atom": 36, "cohesive_energy_eV_per_atom": 4.33, "band_gap_eV": 2.69, "gap_is_direct": true, "least_direct_gap_eV": 2.69, "density_g_per_cm3": 5.82, "volume_Å3_per_atom": 12.08, "magnetic_order": "none", "dimensions_of_bonding": 3, "is_polar": false, "nearest_neighbours_Å": {"As–O": 1.69, "In–O": 2.2}, "neighbours": {"In": "8 O (4 at 2.20 and 4 at 2.34 Å)", "As": "4 O at 1.69 Å [AsO₄ tetrahedron, angles 96 to 116°]", "O": "1 As at 1.69 Å and 2 In at 2.20 and 2.34 Å"}, "shortest_distances_of_other_pairs_Å": {"In–In": 3.75}, "lowest_mixture_of_other_formulas": [{"formula": "InAs3O9", "space_group": "Cc", "share_of_atoms": 0.542, "formation_energy_eV_per_atom": -1.366, "structure_is_by_analogy": true}, {"formula": "In3AsO7", "space_group": "C222_1", "share_of_atoms": 0.458, "formation_energy_eV_per_atom": -1.689, "structure_is_from": "Alexandria"}], "energy_above_that_mixture_meV_per_atom": -48}, "measured": ["Measured on InAsO4 (phase not stated): formation enthalpy -233.8 kcal/mol (298 K).", "Measured on InAsO4 (phase not stated): formation enthalpy -233.8 kcal/mol, or -1.69 eV/atom (298 K)."], "structure": {"origin_choice": 2, "cell": {"a": 6.836, "c": 6.202}, "sites": [["In", "4a", 0, 0.75, 0.125], ["As", "4b", 0, 0.25, 0.375], ["O", "16h", 0, 0.0659, 0.1934]], "relaxed_in": "r²SCAN", "before_relaxation": {"source": "a calculated one from the Alexandria database", "space_group": "I4_1/amd", "origin_choice": 2, "cell": {"a": 6.983, "c": 6.267}, "sites": [["In", "4a", 0, 0.75, 0.125], ["As", "4b", 0, 0.25, 0.375], ["O", "16h", 0, 0.0671, 0.1903]]}}, "notes_on_the_results": {"notes": ["Through its 8 O, In shares edges with 4 In and 2 As, and corners with 4 As. Through its 4 O, As shares edges with 2 In, and corners with 4 In.", "The formation energy is relative to tetragonal In, black As (not its usual form) and O₂ molecules.", "The crystal lies 36 meV per atom above another structure of this formula, one from our own calculations in space group Pbcn. That structure has a formation energy of −1.599 eV per atom and 11.0 Å³ per atom, and is listed with 24 atoms in its primitive cell. On its own mesh of k-points, that structure's gap is 2.4 eV in r²SCAN.", "No moments survive from a start with parallel spins.", "The band gap is direct, at Γ. The valence bands are as high at a point near k = (0, 0, 0.19), to within 0.01 eV. Here k is in the reciprocal axes of the conventional cell."]}, "run_times": {"relaxation_and_ground_state": ["The learned potential PET-MAD, first guess at the structure, which DFT may not use (12 atoms): 18 s on 4 vCPUs (AMD EPYC).", "r²SCAN single point, 2 runs (12 atoms): 11 s (4×4×4 k-mesh, spin-polarised) and 11 s (256 k-points) on 4 vCPUs (Intel Xeon).", "r²SCAN relaxation (12 atoms, 4×4×4 k-mesh, 5 steps): 13 s on 4 vCPUs (Intel Xeon).", "r²SCAN single point with band energies, 2 runs (12 atoms, 4×4×4 k-mesh): 8 s (bands at 8 k-points) and 20 s (bands at 61 k-points) on 4 vCPUs (Intel Xeon).", "Together these used 5.4 vCPU-minutes."]}}